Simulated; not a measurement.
{"series": "the O 1s line of O that is bonded to three Al at an interface, from that of the SnO there, by the stack", "what_changes": "the stack, and the atom's own place and strain", "about": "These values are gathered from the members' own records, and the series may have further members that aren't given here. A pair of members is compared in the methods that have both. The methods disagree on it if two put it in opposite orders, each by more than any stated margin, and it's otherwise too close to tell if one is within that margin. Signs are counted likewise. A percentage is null where the mean size is within the margin. Agreement between methods doesn't show that they're right.", "quantities": [{"quantity": "its shift, in eV", "methods_and_checks": ["XPS binding energies by ΔSCF in VASP 6.6.1, with plane waves to 420 eV and PAW potentials, in the screened hybrid HSE06, the meta-GGA r²SCAN and the GGA PBEsol, each self-consistent. A binding energy is the total energy with one core electron taken from one atom, less the ground state's, with the atoms held. The valence electrons relax about the hole. The hole is spherical and has no spin, and the other core electrons are frozen, so there are no multiplets, spin–orbit splittings, satellites or widths. The structures were relaxed beforehand in our DFT code's HSE06 with D3(BJ). The runs have the one k-point (¼, ¼, ¼). The electron leaves the cell, and the hole's periodic images are removed by this study's own solution of Komsa and Pasquarello's model, with the layers' calculated optical permittivities. That leaves a lone hole at its nearest interface, with the thick layer on each side going on for ever, and with any layer of under 8.5 Å between them as it is. No layer has free carriers. Each binding energy is calculated as a difference from the same line in a gas, and put on an absolute scale by the measured O 1s at 539.9 eV in H₂O (as given in Huang, J. Chem. Theory Comput., 20, 7990, 2024). A shift uses no measured value. The valence edge of SnO is its bulk's, at the layer's middle in the clean stack, in each functional's own bands, and a crystal's includes spin–orbit coupling. Its distance from this cell's last filled level is our DFT code's, with r²SCAN's for PBEsol. A measurement from the Fermi level is higher by that level's height over the edge. Against measurements, this study's HSE06 values (r²SCAN's at metals) were off on average by 0.32 eV (28.4%) in 55 shifts of atoms at interfaces or defects (with the right sign in 50 of the 51 of 0.3 eV or more), 0.33 eV (12.1%) in 16 shifts between layers (with the right sign in 16 of the 16 of 0.3 eV or more) and 0.42 eV (42% of a typical shift of 1 eV) in 38 lines counted from another element's or from a metal's Fermi level. Our marks are 25% with nine right signs in ten for each of the first two groups, and 0.5 eV for the third. By those, the first misses. Without GeO₂'s values, whose miss led us to change Ge's PAW file, the first group was 0.29 eV (26.6%) off, and the first misses. 49 more measured values have no calculated one. A measured peak's assignment to a bonding is itself often inferred, and some were measured on another shell, as Ga's and Ge's 3d. Of the shifts in the first two groups, O's 12 were 0.50 eV (32.1%) off. As a test of the frozen core, HSE06's shifts between gas molecules were set against all-electron ΔSCF in PySCF: O 1s was, on average over 15 shifts, 0.02 eV (1%) off. Each value is one atom's, in one small model, and atoms of one bonding differ by a few tenths of an eV in a glass. The core is frozen but for the hole."], "members": [{"member": "O182 in a stack of amorphous Al₂O₃ on SnO(001), 1.6 Å into the amorphous Al₂O₃ from interface 2", "HSE06": 1.05, "r²SCAN": 0.98, "PBEsol": 1.0}, {"member": "O199 in a stack of amorphous Al₂O₃ on SnO(001), 0.8 Å into the amorphous Al₂O₃ from interface 1"}]}]}